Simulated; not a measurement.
{"formula": "Rb4Th2(P2Se6)3", "space_group": "P-1", "property": "point defect", "of": {"defect": "Th vacancy", "site": ["Th", "2i", 0.1948, 0.7755, 0.2784]}, "method": {"name": "DD-RSH-CAM supercell at one k-point, with the atoms held where r²SCAN+rVV10 left them after a search in PBEsol, and corrected for its size", "program": "VASP 6.6.1, with our DFT code for the band gap and the permittivities, and pydefect 0.10.1 for the correction"}, "notes": ["Charges from +2 to −2 were calculated, in a supercell of 60 atoms whose images lie 10.3 Å apart. There, at one mean-value k-point, away from Γ, VASP relaxed 21 defect structures with PBEsol, and then, with r²SCAN+rVV10, the best at each charge that the defect held. A relaxation stops, often at its first step in the second functional, once it is predicted to gain under 4 meV more in the first or 8 meV in the second, and that gain is counted. One that runs out of steps may have up to 50 meV left. The size correction (after Kumagai and Oba) uses a static permittivity of 9.2 to 11.9 by axis. Of three sites it is on the one that is lowest at a charge of 0, by 0.00 and 0.46 eV in PBEsol. Its other charges were started only there, and on another site its levels may differ. Of the four sites that Th has, only three were calculated.", "Only the nearest neighbours are listed, so longer bonds may be left out.", "The remaining notes are on the crystal's structure and ground state.", "A measured crystal that otherwise matches it is reported with a distortion to a lower symmetry, which the calculated one lacks.", "The gap in r²SCAN+rVV10 is typically 20 to 30% too narrow, by our tests."], "caution": "Some of these results are doubtful; see the notes after them.", "structure": {"cell": {"a": 10.3, "b": 10.546, "c": 16.693, "alpha": 90.4, "beta": 107.74, "gamma": 91.85}, "sites": [["Rb", "2i", 0.0239, 0.2521, 0.0321], ["Rb", "2i", 0.2585, 0.3186, 0.3705], ["Rb", "2i", 0.296, 0.8296, 0.6522], ["Rb", "2i", 0.4541, 0.7394, 0.9597], ["Th", "2i", 0.1948, 0.7755, 0.2784], ["Th", "2i", 0.2266, 0.2813, 0.6705], ["P", "2i", 0.0444, 0.9579, 0.7739], ["P", "2i", 0.0704, 0.5764, 0.4906], ["P", "2i", 0.2154, 0.085, 0.8512], ["P", "2i", 0.2739, 0.5695, 0.1218], ["P", "2i", 0.4599, 0.4948, 0.2152], ["P", "2i", 0.4911, 0.9285, 0.4466], ["Se", "2i", 0.0053, 0.9419, 0.351], ["Se", "2i", 0.0126, 0.2454, 0.4858], ["Se", "2i", 0.0313, 0.5647, 0.3518], ["Se", "2i", 0.0996, 0.7644, 0.7789], ["Se", "2i", 0.1105, 0.2711, 0.8271], ["Se", "2i", 0.1139, 0.0019, 0.1673], ["Se", "2i", 0.1237, 0.5171, 0.1871], ["Se", "2i", 0.2448, 0.4886, 0.0001], ["Se", "2i", 0.2734, 0.0296, 0.9793], ["Se", "2i", 0.2725, 0.5155, 0.5657], ["Se", "2i", 0.2945, 0.1129, 0.5379], ["Se", "2i", 0.2959, 0.7768, 0.1279], ["Se", "2i", 0.3574, 0.4507, 0.8195], ["Se", "2i", 0.3692, 0.7668, 0.4687], ["Se", "2i", 0.3741, 0.0831, 0.7886], ["Se", "2i", 0.3789, 0.0112, 0.3269], ["Se", "2i", 0.4181, 0.2947, 0.2186], ["Se", "2i", 0.468, 0.6175, 0.3277]], "relaxed_in": "r²SCAN+rVV10", "starting_structure": "a measured one from the Crystallography Open Database"}, "values": {"host_band_gap_eV": 2.8, "stable_charges": null, "transition_levels": [{"charges": "+2/+1", "above_valence_band_eV": null, "below_conduction_band_eV": null}, {"charges": "+1/0", "above_valence_band_eV": 0.57, "below_conduction_band_eV": 2.23}, {"charges": "0/-1", "above_valence_band_eV": 1.34, "below_conduction_band_eV": 1.47}, {"charges": "-1/-2", "above_valence_band_eV": 1.38, "below_conduction_band_eV": 1.42}]}, "ground_state": {"method": "r²SCAN+rVV10", "program": "our DFT code", "energy_above_hull_meV_per_atom": 0, "magnetic_order": "none"}, "notes_on_the_results": {"notes": ["VASP then ran DD-RSH-CAM on five of the defect's structures and on the perfect cell, with the atoms held. Those are the states that were stable in r²SCAN or might become so, and the hybrid hasn't tested any other charge. The valence-band top is the perfect cell's highest level, moved by r²SCAN's step from its k-point to the true top, and the gap of 2.8 eV is DD-RSH-CAM's by our DFT code. These values leave out spin–orbit coupling, which hardly changes the ground state's gap. DD-RSH-CAM's share of exact exchange falls from 100% at short range to 17% at long range, which is the inverse of the crystal's electronic permittivity, and is half way between at 0.4 Å. Where a band edge is made of f levels, DD-RSH-CAM's gap can be far too wide. In our tests of CeO₂ and ThO₂, whose f shells are empty, it is 5.0 and 7.3 eV, where HSE06 gives 3.6 and 6.1.", "The study in r²SCAN has these doubts. At a charge of +2, but for the move of the valence-band top to HSE06's, holes are bound hardly more deeply than in the perfect crystal, if at all, and may lie on the host. So that charge isn't counted. Two or more of the vacancy's holes can bond the anions around it in many ways, and the search began from few of those. In our tests on cations' vacancies a wider one lowered some states by over 1 eV, and changed the stable charges of 25 of 38, mostly by adding a positive one low in the gap. So at the charges that hold that many holes the energy may be too high, and a stable charge or a level may be missing or wrong. Whether a charge more positive than 0 is stable isn't known, since that turns on an energy that this method can't give. The hybrid ran only on its structures, so a level beside a charge of +2 isn't settled here either.", "As the Fermi level rises through the gap, the defect's charge seems to go from +2 to +1, then 0, then −1, then −2. (+2/+1) isn't settled, and came out 0.47 eV above the valence-band top and 2.33 eV below the conduction-band bottom. (+1/0) lies 0.57 eV above the valence-band top and 2.23 eV below the conduction-band bottom. (0/−1) lies 1.34 eV above the valence-band top and 1.47 eV below the conduction-band bottom. (−1/−2) lies 1.38 eV above the valence-band top and 1.42 eV below the conduction-band bottom.", "Counting from the valence-band top, the study from r²SCAN+rVV10's energies, in HSE06's gap of 2.3 eV, has (+2/0) at 0.13 eV; (0/−1) at 1.01 eV; (−1/−2) at 1.11 eV. That puts (+2/0) 2.20 eV, (0/−1) 1.32 eV and (−1/−2) 1.22 eV below HSE06's conduction-band bottom. Not all of that study's levels are settled.", "At a charge of 0, one Se atom nearby moves 2.2 Å towards the site, and then has 3 Se at 2.45 to 2.85 Å and 1 P at 2.55 Å, while one other Se atom moves 1.4 Å towards the site. At a charge of −1, with one unpaired electron and 63% of the atoms' spin on two Se, one Se atom nearby moves 1.9 Å towards the site, and then has 1 P at 2.40 Å and 3 Se at 2.48 to 2.91 Å, while one other Se atom moves 1.2 Å towards the site. At a charge of +1, with one unpaired electron and 82% of the atoms' spin on three Se, one Se atom nearby moves 2.1 Å towards the site, and then has 1 P at 2.38 Å and 1 Se at 2.42 Å, while one other Se atom moves 1.2 Å towards the site, and two Se have formed a bond of 2.38 Å. At a charge of −2, one Se atom nearby moves 1.6 Å towards the site, and then has 1 P at 2.33 Å and 1 Se at 2.44 Å, while one other Se atom moves 1.1 Å towards the site. At a charge of +2, one Se atom nearby moves 2.3 Å towards the site, and then has 1 P at 2.47 Å and 3 Se at 2.49 to 2.93 Å, while one other Se atom moves 1.4 Å towards the site, and two Se have formed a bond of 2.39 Å.", "At a charge of +2, DD-RSH-CAM leaves a force of 0.9 eV/Å, net of any in the perfect cell, on an atom, so that state might gain up to some tenths of an eV by relaxing.", "At a charge of +2 at least one starting structure didn't settle, or rearranged the whole cell, and is left out. Much of the conduction-band bottom lies on Th, whose 5f levels r²SCAN+rVV10 misplaces, so the defect's levels are less sure than usual.", "The charge −1 is stable by only 0.02 eV, which is within this method's error, so it may not be stable at all. In the study in r²SCAN, the last hole at a charge of +1 is bound hardly more deeply, if at all, than one that traps itself in the perfect crystal, which gains perhaps 0.20 eV with its self-interaction avoided. So it may belong or pass to the host, and that charge may not be stable.", "The remaining notes are on the crystal's structure and ground state.", "The crystal's relaxation began in space group P1 with 60 atoms in the primitive cell, and ended within 0.03 Å of the higher symmetry of space group P-1."], "on_the_method": {"known_error": "This sort of defect wasn't checked systematically, but donors' levels deeper than 0.1 eV were 0.4 eV from measured ones on average, and anion vacancies' 0.2 eV."}}, "run_times": {"this_property": ["Our DFT code, r²SCAN DFPT permittivity and Born charges with their ground state (60 atoms, 12 k-points, further k-points of its own for the field's response): 6.6 min on 16 vCPUs (AMD EPYC).", "Our DFT code, RPA@r²SCAN dielectric matrix at one q-point with its ground state (60 atoms, 1 k-point, 7,200 empty bands, 100 eV screening cutoff): 1.7 h on 16 vCPUs (Intel Xeon).", "Our DFT code, DD-RSH-CAM single point (60 atoms, 4 k-points): 26 min on 32 vCPUs (Intel Xeon).", "Our DFT code, DD-RSH-CAM's screened stand-in single point with band energies (60 atoms, 4 k-points, bands at 3 k-points): 1.8 h on 32 vCPUs (Intel Xeon).", "Our DFT code, r²SCAN single point (60 atoms, 9 k-points): 5 s on one H100 GPU.", "Our DFT code, r²SCAN single point (60 atoms, 24 k-points): 73 s on 16 vCPUs (Intel Xeon).", "Our DFT code, r²SCAN single point with band energies, 4 runs (60 atoms): from 32 s (12 k-points, bands at 4 k-points) to 3.4 min (9 k-points, bands at 15 k-points) on 16 vCPUs (AMD EPYC), summing to 7.5 min.", "Our DFT code, HSE06 single point with band energies (60 atoms, 4 k-points, bands at 3 k-points): 37 min on 32 vCPUs (AMD EPYC).", "Our DFT code, r²SCAN DFPT Γ-point phonons, permittivity and Born charges with their ground state (60 atoms, 12 k-points, further k-points of its own for the field's response): 35 s on one H100 GPU.", "pydefect, finite-size charge corrections, 22 runs: 2 to 4 s each on 4 vCPUs (AMD EPYC), summing to 57 s.", "Its runs, timed or not, include those on the perfect crystal, and the semilocal search for the defect's structures."]}}